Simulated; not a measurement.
{"formula": "ZnGaAlTe4", "space_group": "I-4", "property": "piezoelectric response", "method": {"name": "r²SCAN+rVV10, from the Berry phases and stresses of strained cells, the Born charges and the vibrations at Γ, at 0 K, with the response to a field in r²SCAN", "program": "dft", "known_error": "In our tests of r²SCAN on three crystals like wurtzite, d₃₃ was 2 to 20% from the measured one, and a soft crystal's coefficients, or those whose electrons' and atoms' parts largely cancel, can be much further off."}, "notes": ["The coefficients are the independent ones of one domain, in Voigt's notation, with x along a and y in the plane of a and b. e is for a held strain, and d for a free crystal. Both change sign in the inverted crystal.", "The values leave out spin–orbit coupling.", "The remaining notes are on the crystal's structure and ground state.", "The gap in r²SCAN+rVV10 is typically 20 to 30% too narrow, by our tests.", "With spin–orbit coupling a gap in r²SCAN+rVV10 is usually too narrow, so it needn't be nearer the real one than the gap without."], "caution": "Some of these results are doubtful; see the notes after them.", "values": {"largest_longitudinal_e_C_per_m2": 0.07, "largest_longitudinal_d_pC_per_N": 1.2, "largest_shear_d_pC_per_N": 3.0, "size_of_hydrostatic_d_pC_per_N": 0.0, "largest_longitudinal_g_mV_m_per_N": 12.9, "largest_thickness_coupling_k2_percent": 0.1, "largest_shear_thickness_coupling_k2_percent": 0.2, "largest_clamped_film_e31f_C_per_m2": 0.09, "largest_harvesting_figure_GPa": 0.08, "e_C_per_m2": {"e14": 0.05, "e15": 0.03, "e31": 0.02, "e36": 0.08}, "d_pC_per_N": {"d14": 1.4, "d15": 0.9, "d31": 0.7, "d36": 2.6}, "elastic_constants_GPa": {"C11": 56.9, "C12": 26.7, "C13": 28.4, "C33": 56.8, "C44": 31.3, "C66": 31.1, "C16": 0.2}}, "structure": {"cell": {"a": 5.988, "c": 11.8}, "sites": [["Zn", "2a", 0, 0, 0], ["Ga", "2b", 0, 0, 0.5], ["Al", "2c", 0, 0.5, 0.25], ["Te", "8g", 0.2336, 0.2634, 0.6335]], "relaxed_in": "r²SCAN+rVV10", "starting_structure": "a calculated one, made by putting other elements into a structure from the Materials Project or the Crystallography Open Database and relaxing it with the learned potential PET-OMat"}, "ground_state": {"method": "r²SCAN+rVV10", "program": "dft", "energy_above_hull_meV_per_atom": 1, "magnetic_order": "none"}, "notes_on_the_results": {"notes": ["The longitudinal e is largest in size along (x, y, z) = (0.68, 0.44, 0.58), at +0.07 C/m². Of that, −0.51 comes from the electrons with the atoms held, and +0.58 from the atoms' shifts.", "A plate's most nearly longitudinal thickness vibration has a coupling k² of up to 0.1%, with the plate's normal along (x, y, z) = (0.71, 0.41, 0.57). Along it, the static permittivity with the cell held is 10.7, and the stiffness against stretching is 77 GPa. A shear thickness vibration's k² is up to 0.2%, with the normal along (x, y, z) = (0.16, 0.70, 0.70). Its motion is along (x, y, z) = (0.98, −0.16, −0.13), with an e of 0.07 C/m² in size and a stiffness at zero field of 30.0 GPa. The static permittivity along that normal is 10.8.", "In a film that its substrate holds in the plane, the transverse coefficient e₃₁,f, which is the charge on its faces for a stretch in the plane, is up to 0.09 C/m² in size, with the film's normal along c. With that normal, e₃₁,f is −0.09 C/m² for a stretch along (x, y, z) = (−0.62, 0.79, 0.00), against +0.09 for one across that. Of the −0.09, +0.47 comes from the electrons with the atoms held, and −0.56 from the atoms' shifts, to which the vibration at 213 cm⁻¹ (65% Ga and 30% Te, by kinetic energy) gives −0.30. The harvesting figure e₃₁,f²/ε is up to 0.08 GPa, with the normal along c, where the film's relative permittivity is 10.9.", "In size, the largest longitudinal d is 1.2 pC/N, along (x, y, z) = (0.71, 0.41, 0.58). The largest voltage coefficient g of a plate with electrodes on its faces, which is d over the free crystal's permittivity, both along its normal, is 12.9 mV m/N, along (x, y, z) = (0.71, 0.41, 0.57). The largest shear coefficient of any cut is 3.0 pC/N in size, with the field along c, and the shear in the plane normal to the field. The crystal isn't polar, so an equal pressure on all sides gives no polarisation.", "No total e here reaches 0.1 C/m², and two programs' values can differ by 0.02 C/m², so e and the figures that follow from it are rough."]}, "run_times": {"this_property": ["r²SCAN+rVV10 finite-difference Γ-point phonons with their ground state (7 atoms, 75 k-points): 22 s on 16 vCPUs (AMD EPYC).", "r²SCAN DFPT permittivity and Born charges with their ground state (7 atoms, 75 k-points, 7×7×7 k-mesh for the density and further k-points of its own for the field's response): 31 s on 16 vCPUs (AMD EPYC).", "r²SCAN+rVV10 single point with Berry-phase polarisation, 3 runs (7 atoms, 6×6×6 k-mesh): 34 to 57 s each on 4 vCPUs (Intel Xeon), summing to 2.3 min.", "r²SCAN+rVV10 single point with Berry-phase polarisation, 2 runs (7 atoms, 6×6×6 k-mesh): 22 to 25 s each on 16 vCPUs (Intel Xeon).", "Together these used 36 vCPU-minutes."]}}